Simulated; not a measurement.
{"property": "cleavage", "host": "WSi2", "host_structure": "C11b", "plane": "(1 0 0)", "series": ["The cleavage of C11b WSi2", "The cleavage of C11b crystals on (1 0 0)"], "definition": "The work of separation is the energy to part the crystal at a cut, per unit area, and so is the sum of the two new faces' energies. The rigid one moves the two sides apart with no atom relaxed, and the traction is its slope with the opening. The cut is the one with the lowest relaxed work that was found in the plane's own cell, and the lowest work also counts any wider cell that was searched. Griffith's toughness is the stress intensity at which a sharp mode-I crack on this plane releases the lowest work, by anisotropic elasticity in plane strain. It is given as a range over the directions of the crack's front. It leaves out lattice trapping and plastic flow, so a ductile metal's real toughness is far higher. The z axis is the plane's normal, so a slab's upper face is (1 0 0).", "method": "r²SCAN in VASP 6.6.1 (a patched build), on 30 atoms that are 16.1 Å thick, in a cell of 3.21 × 7.80 Å, with about 12.5 Å of vacuum once they're apart. The learned potential PET-MAD ranked 3 cuts of the plane's own cell, and searched the lowest for other forms, in 150 relaxations from shakes and bursts of heat. It searched 3 doubled cells likewise, for reconstructions and stepped cuts, in 958 more. r²SCAN then relaxed the starts that are listed, and every value and structure here is DFT's. No atom was added or removed, and a reconstruction of a longer period would be missed. Proposed forms in which a layer peels off were left out, since in a metastable crystal they begin another phase. So were clean faces on which the search's heat or hard shakes had put an atom on another element's site, or sunk one metal below another, which takes diffusion. The slab's middle, with 6 of its atoms, was held as in the crystal. The rest was relaxed on 32 k-points, and the energy is on 90 k-points, with Methfessel–Paxton smearing of 0.2 eV and, where its faces differ, a dipole correction. A relaxation had that only if the slab has a gap and its two vacuum levels differ by over 1 eV. The closed cell has the same points in the plane, and its cut was opened by lengthening its third vector, with fewer points along that as it opens, which can move the curve's tail by up to 3% of the work. All values are from plane waves to 600 eV and the PAW datasets W_sv_GW and Si. Stresses were corrected for the basis's Pulay stress. Moments, parallel on each face, were tried on any d elements among the atoms that lose bonds. A magnetic state is given if it's over 4 meV lower, so where moments are just setting in, a traction can be too high by a few per cent of the peak. PBEsol, RPBE and r²SCAN+rVV10 repeated the key energies, and the traction at r²SCAN's peak, as single points on its structures, strained to their own lattices, but for r²SCAN+rVV10, which is on r²SCAN's. The other functionals had the starting moments of r²SCAN's magnetic states, and tried no others. Bader's charges are from critic2. Neighbours are listed out to 3.14 Å, or to 1.22 times the nearest one's distance if that is more, and gaps are those on the k-mesh. There is no spin–orbit coupling, zero-point motion or temperature.", "known_errors": "The main method missed its check against published measurements, most of them taken from abstracts or at second hand: Griffith's toughness was off by 64% (1.3 MPa√m) at the median of 12 measured planes of metallic crystals, and too low in 9, as plastic flow adds to the real one, and the order was right in 60% of the pairs whose measurements differ by over 30%. The plane of lowest toughness was one that is seen to cleave most readily in 36 of 47 crystals. In a sample of planes, a finer k-mesh or a thicker slab moved the work by under 1%, but by 3% where a face reconstructs deeply. Single points in a second code, our DFT code, on the same structures gave most works within 2%, and all within about 4%. With dispersion a slab still attracts its images: twice the vacuum raised such functionals' works by up to 0.013 J/m², which is 3% of a layered crystal's. A harder search of the wider cells was then added wherever a wider form competes, except in metallic elements, but such a plane may have a still lower one. The traction is that of the cut of the lowest rigid work, and on the learned potential another cut's peak is over 10% lower in 4% of planes.", "rigid_work_of_separation_J_per_m2": {"r2SCAN": 6.1, "PBEsol": 6.27, "RPBE": 5.31, "r2SCAN+rVV10": 6.67}, "relaxed_work_of_separation_J_per_m2": {"r2SCAN": 5.77, "PBEsol": 6.17, "RPBE": 5.1, "r2SCAN+rVV10": 6.36}, "relaxed_work_of_separation_in_a_wider_cell_J_per_m2": {"r2SCAN": 5.34, "PBEsol": 5.61, "RPBE": 4.62, "r2SCAN+rVV10": 5.94}, "agreement_on_the_lowest_work": "The methods span 1.32 J/m², or 25% of their mean size.", "peak_traction_GPa": {"r2SCAN": 44.9, "PBEsol": 44.5, "RPBE": 40.1, "r2SCAN+rVV10": 46.1}, "agreement_on_the_traction": "The methods span 6 GPa, or 14% of their mean size.", "opening_at_the_peak_r2SCAN_ang": 0.6, "Griffith_toughness_r2SCAN_MPa_sqrt_m": [1.57, 1.6], "stiffness_along_the_normal_r2SCAN_GPa": 457, "cut": {"bonds_broken_in_the_cell": "8 W–Si of 2.61 Å, 4 Si–Si of 2.63 Å", "outermost_atoms": "1 W + 2 Si on both faces", "gap_between_its_atomic_planes_ang": 1.61, "bonds_broken_per_nm2": 47.9, "rigid_work_per_broken_bond_r2SCAN_eV": 0.79}, "perfect_crystal_r2SCAN": {"space_group": "I4/mmm (139)", "conventional_cell_to_which_the_indices_refer": {"a_ang": 3.211, "c_ang": 7.8}, "atoms": [{"element": "W", "neighbours_ang": "10 Si at 2.611", "bader_charge_e": 0.05}, {"element": "Si", "neighbours_ang": "1 Si at 2.576, 5 W at 2.611, 4 Si at 2.628", "bader_charge_e": -0.03}]}, "rigid_opening_r2SCAN": {"columns": ["opening_ang", "energy_J_per_m2", "traction_GPa"], "rows": ["0 | 0.0 | -0.03", "0.15 | 0.174 | 21.9", "0.3 | 0.613 | 35.5", "0.45 | 1.207 | 42.8", "0.6 | 1.872 | 44.9", "0.8 | 2.75 | 42.1", "1.05 | 3.7 | 33.2", "1.4 | 4.606 | 20.0", "1.9 | 5.349 | 10.8", "2.6 | 5.816 | 3.7", "3.6 | 6.023 | 0.98", "apart | 6.096 | –"]}, "starts_on_the_coarser_mesh_r2SCAN": [{"start": "the rigid cut", "work_J_per_m2": 5.79}, {"start": "the rigid cut", "cut": {"bonds_broken_in_the_cell": "1 Si–Si of 2.58 Å, 9 W–Si of 2.61 Å, 4 Si–Si of 2.63 Å", "outermost_atoms": "1 Si on the upper face and 1 W + 1 Si on the lower", "shape": "it shares one atomic plane's atoms between the sides"}, "work_J_per_m2": 6.41}, {"start": "the rigid cut", "cut": {"bonds_broken_in_the_cell": "10 W–Si of 2.61 Å, 4 Si–Si of 2.63 Å", "outermost_atoms": "2 Si on the upper face and 1 W on the lower", "shape": "it shares one atomic plane's atoms between the sides"}, "work_J_per_m2": 7.84}, {"start": "the potential's lowest", "work_J_per_m2": 5.77, "ended": "as the one given"}, {"start": "the potential's lowest", "cut": {"bonds_broken_in_the_cell": "10 W–Si of 2.61 Å, 4 Si–Si of 2.63 Å", "outermost_atoms": "2 Si on the upper face and 1 W on the lower", "shape": "it shares one atomic plane's atoms between the sides"}, "work_J_per_m2": 7.05}, {"start": "a shake of the best", "work_J_per_m2": 5.77}, {"start": "the potential's lowest", "cells": 2, "cut": "another, which is stepped", "work_J_per_m2": 5.34, "ended": "as the one given"}, {"start": "the potential's lowest", "cells": 2, "cut": "another, which is stepped", "work_J_per_m2": 5.61}], "relaxed_slab_r2SCAN": {"work_function_eV": 4.58, "outermost_atoms_of_either_face": [{"element": "Si", "depth_ang": 0.0, "moved_outwards_ang": 0.34, "moved_sideways_ang": 1.71, "neighbours_ang": "1 Si at 2.247, 2 W at 2.605, 1 W at 2.699", "bader_charge_e": -0.04}, {"element": "Si", "depth_ang": 0.46, "moved_outwards_ang": -0.12, "moved_sideways_ang": 0.11, "neighbours_ang": "2 Si at 2.464, 1 W at 2.530, 2 W at 2.575, 1 Si at 3.045", "bader_charge_e": -0.05}, {"element": "W", "depth_ang": 0.48, "moved_outwards_ang": -0.14, "moved_sideways_ang": 0.02, "neighbours_ang": "2 Si at 2.514, 1 Si at 2.530, 4 Si at 2.610, 1 W at 3.111", "bader_charge_e": 0.18}, {"element": "Si", "depth_ang": 1.89, "moved_outwards_ang": 0.05, "moved_sideways_ang": 0.01, "neighbours_ang": "2 Si at 2.464, 2 W at 2.514, 1 Si at 2.588, 1 W at 2.590, 2 Si at 2.623, 2 W at 2.676", "bader_charge_e": -0.03}, {"element": "W", "depth_ang": 1.93, "moved_outwards_ang": 0.02, "moved_sideways_ang": 0.01, "neighbours_ang": "2 Si at 2.575, 5 Si at 2.592, 1 Si at 2.640, 1 Si at 2.699", "bader_charge_e": 0.2}], "structure": {"cell_ang": [[3.211, 0.0, 0.0], [0.0, 7.8, 0.0], [0.0, 0.0, 26.9]], "atoms_ang": ["W 1.605 3.924 6.394", "Si 1.605 1.395 6.375", "Si 0.000 -1.882 5.912", "W 3.210 7.810 7.837", "Si 3.210 5.178 8.033", "Si 3.210 2.599 7.805", "W 4.816 11.700 9.505", "Si 4.816 9.095 9.418", "Si 4.816 6.539 9.425", "W 6.421 15.606 11.060", "Si 6.421 13.004 11.077", "Si 6.421 10.391 11.082", "W 8.026 19.501 12.671", "Si 8.026 16.888 12.671", "Si 8.026 14.313 12.671", "W 9.632 23.401 14.277", "Si 9.632 20.789 14.277", "Si 9.632 18.213 14.277", "W 11.237 27.296 15.888", "Si 11.237 24.710 15.866", "Si 11.237 22.097 15.871", "W 12.842 31.202 17.443", "Si 12.842 28.562 17.522", "Si 12.842 26.006 17.530", "W 14.448 35.091 19.111", "Si 14.448 32.502 19.143", "Si 14.448 29.923 18.915", "W 16.053 38.977 20.554", "Si 17.658 36.983 21.036", "Si 16.053 33.706 20.573"]}}, "slab_in_the_wider_cell_r2SCAN": {"cell": "3.21 × 15.60 Å", "sort": "a stepped cut, which shares the atoms otherwise between the sides", "work_function_eV": 4.84, "outermost_atoms_of_either_face": [{"element": "Si", "depth_ang": 0.0, "neighbours_ang": "2 Si at 2.513, 3 W at 2.578, 1 Si at 3.054", "bader_charge_e": -0.13}, {"element": "W", "depth_ang": 0.01, "neighbours_ang": "4 Si at 2.512, 2 Si at 2.578, 1 W at 3.104", "bader_charge_e": 0.05}, {"element": "Si", "depth_ang": 1.44, "neighbours_ang": "2 W at 2.512, 2 Si at 2.513, 1 Si at 2.587, 1 W at 2.607, 2 Si at 2.623, 2 W at 2.652", "bader_charge_e": 0.02}, {"element": "Si", "depth_ang": 1.49, "neighbours_ang": "2 Si at 2.548, 1 W at 2.573, 2 W at 2.616, 1 Si at 2.657", "bader_charge_e": -0.05}, {"element": "W", "depth_ang": 1.53, "neighbours_ang": "2 Si at 2.549, 3 Si at 2.569, 2 Si at 2.579, 1 Si at 2.607", "bader_charge_e": 0.15}], "structure": {"cell_ang": [[3.211, 0.0, 0.0], [0.0, 15.601, 0.0], [0.0, 0.0, 28.6]], "atoms_ang": ["W -1.605 3.900 6.406", "Si -1.605 1.323 6.397", "Si -3.211 2.607 7.842", "W -3.211 15.602 7.923", "Si -3.211 13.029 7.888", "Si -1.605 6.478 6.397", "W -3.211 7.799 7.923", "Si -3.211 5.193 7.842", "Si -4.816 6.504 9.451", "W -4.816 19.501 9.511", "Si -4.816 16.897 9.451", "Si -3.211 10.372 7.888", "W -4.816 11.700 9.469", "Si -4.816 9.108 9.409", "Si -6.421 10.399 11.055", "W -6.421 23.403 11.075", "Si -6.421 20.800 11.070", "Si -4.816 14.293 9.409", "W -6.421 15.599 11.075", "Si -6.421 13.001 11.055", "Si -8.027 14.313 12.671", "W -8.027 27.301 12.671", "Si -8.027 24.689 12.671", "Si -6.421 18.201 11.070", "W -8.027 19.501 12.671", "Si -8.027 16.888 12.671", "Si -9.632 18.213 14.277", "W -9.632 31.201 14.277", "Si -9.632 28.589 14.277", "Si -8.027 22.113 12.671", "W -9.632 23.401 14.277", "Si -9.632 20.788 14.277", "Si -11.237 22.113 15.882", "W -11.237 35.101 15.882", "Si -11.237 32.489 15.882", "Si -9.632 26.013 14.277", "W -11.237 27.301 15.882", "Si -11.237 24.689 15.882", "Si -12.842 26.000 17.499", "W -12.842 39.003 17.478", "Si -12.842 36.400 17.483", "Si -11.237 29.913 15.882", "W -12.842 31.199 17.478", "Si -12.842 28.602 17.499", "Si -14.448 29.893 19.144", "W -14.448 42.901 19.084", "Si -14.448 40.309 19.144", "Si -12.842 33.802 17.483", "W -14.448 35.101 19.042", "Si -14.448 32.498 19.103", "Si -16.053 33.808 20.711", "W -16.053 46.803 20.630", "Si -16.053 44.230 20.666", "Si -14.448 37.705 19.103", "W -16.053 39.000 20.630", "Si -16.053 36.394 20.711", "Si -17.658 37.679 22.156", "W -17.658 50.702 22.147", "Si -17.658 48.124 22.156", "Si -16.053 41.573 20.666"]}}, "run_times": ["r²SCAN relaxation of the crystal, in VASP (3 atoms): 480 s on 16 vCPUs (AMD EPYC).", "a search of cuts and their faces on the learned potential PET-MAD, 2 runs (30 atoms): 436 to 461 s each on 16 vCPUs (AMD EPYC).", "r²SCAN relaxation of a slab, in VASP, 9 runs (30 to 60 atoms): 490 to 4,685 s each on 32 vCPUs (AMD EPYC, Intel Xeon).", "r²SCAN trial of moments, in VASP, 3 runs (30 to 60 atoms): 1,264 to 9,667 s each on 32 vCPUs (AMD EPYC).", "r²SCAN relaxation of a slab, from a shake, in VASP (30 atoms): 1,766 s on 32 vCPUs (AMD EPYC).", "r²SCAN single point of a slab, in VASP, 7 runs (30 to 60 atoms): 422 to 5,538 s each on 32 vCPUs (AMD EPYC, Intel Xeon).", "r²SCAN single point of the closed cell, in VASP (30 atoms): 374 s on 32 vCPUs (Intel Xeon).", "r²SCAN single point of a partly opened cut, in VASP, 10 runs (30 atoms): 355 to 807 s each on 32 vCPUs (AMD EPYC, Intel Xeon).", "PBEsol relaxation of the crystal, in VASP (3 atoms): 55 s on 16 vCPUs (AMD EPYC).", "PBEsol single point of the closed cell, in VASP (30 atoms): 306 s on 32 vCPUs (AMD EPYC).", "PBEsol single point of a slab, in VASP, 4 runs (30 to 60 atoms): 304 to 1,864 s each on 32 vCPUs (AMD EPYC, Intel Xeon).", "PBEsol single point of a partly opened cut, in VASP (30 atoms): 351 s on 32 vCPUs (AMD EPYC).", "RPBE relaxation of the crystal, in VASP (3 atoms): 82 s on 16 vCPUs (AMD EPYC).", "RPBE single point of the closed cell, in VASP (30 atoms): 329 s on 32 vCPUs (AMD EPYC).", "RPBE single point of a slab, in VASP, 4 runs (30 to 60 atoms): 426 to 1,576 s each on 32 vCPUs (AMD EPYC).", "RPBE single point of a partly opened cut, in VASP (30 atoms): 307 s on 32 vCPUs (AMD EPYC).", "r²SCAN+rVV10 single point of the closed cell, in VASP (30 atoms): 594 s on 32 vCPUs (AMD EPYC).", "r²SCAN+rVV10 single point of a slab, in VASP, 4 runs (30 to 60 atoms): 776 to 2,422 s each on 32 vCPUs (AMD EPYC).", "r²SCAN+rVV10 single point of a partly opened cut, in VASP (30 atoms): 643 s on 32 vCPUs (AMD EPYC).", "a search of faces in a wider cell on the learned potential PET-MAD, 7 runs (60 atoms): 422 to 1,724 s each on 16 vCPUs (AMD EPYC, Intel Xeon).", "r²SCAN phonons and stiffness of the unstrained crystal, in VASP (24 atoms): 1,461 s on 32 vCPUs (AMD EPYC)."]}